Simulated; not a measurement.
{"film": "amorphous In–Ga–Zn oxide (In:Ga:Zn = 2:2:1)", "defect": "one added H", "series": "Added H atoms in amorphous In–Ga–Zn oxide (In:Ga:Zn = 2:2:1), from site to site", "method": "Plane-wave PAW DFT in our DFT code, at the one k-point (¼, ¼, ¼) and at the film's own fixed lattice. r²SCAN found the structures, with the middle of a smooth cutoff at 330 eV in the searches and then at 540 eV. HSE06, DD-PBE0 and HISS are single points at those structures, at 510 eV. DD-PBE0 has 1/ε∞ = 0.278 of exact exchange, by the film's calculated ε∞, and HISS is a double range-separated hybrid. An even number of electrons was relaxed without spin, and then tested for a lower magnetic state in r²SCAN, but in the hybrids only at saddles with a narrow gap. \"HSE06, relaxed\" is no single point, but has each structure converged again in HSE06. At each charge DFT relaxed starting structures about the site, and for a full shell that stayed there a learned potential proposed more. The lowest form at the site was taken, which needn't be the lowest in the cell. Where hops were searched, it then settled, step by step, into any lower minimum that it reaches with its electrons kept, either over less than 0.2 eV or, if that minimum is no hop away, by a way no higher than its lowest hop. Values are for the settled form unless they say otherwise. H was searched throughout one sphere, of radius 3.5 Å about an O, so its forms lie at different places. At +1 it's a hydroxyl. At −1 it was searched as H⁻ on metal, and separately as a hydroxyl beside two electrons that metals trap within 4.2 Å of the H, and a level takes the lower of those in each method unless it says otherwise. That second search mostly began by drawing two metals together as the O between them made way. It had no learned potential, hops or settling, so how fast its form arises is unknown, and charge 0 wasn't started from it. A formation energy has the Fermi level at the conduction edge, counts O from ½O₂ and H from ½H₂ at rest, and has Kumagai and Oba's correction for a charge's images. A level (q/q′) is the Fermi level at which those charges tie. Levels are counted from the same method's conduction edge in the perfect cell, with its atoms at rest, so a negative one is in the gap and a positive one in the band. That edge is at Γ, from a 2×2×2 mesh. Electrons that spread over more than a quarter of the atoms are the band's, and give no value. Atoms' shares and charges, lengths and harmonic wavenumbers are r²SCAN's. A free energy adds the ideal gas and three modes for each atom that comes or goes, and no other change in the film's vibrations or edges. To see whether the glass itself had relaxed, each full shell's form was undone, with any missing O put back in the best of up to 25 holes. A form one hop away wasn't, and may include such a gain. It's the end of one of the lowest few hops, and others may end lower. In, Ga and Zn count as bonded to O within 2.65, 2.35 and 2.5 Å, and to H within 2.45, 2.2 and 2.25. A bond to O is broken or made if it passes that by 0.15 Å on both sides. Coordinates are in Å from the O, the vacant site, the H or the middle of two H.", "film's_making": "The film is modelled by 8 cubic, periodic and stoichiometric cells of 168 atoms, with no surface and no hydrogen of their own. A learned potential cooled each from a melt, at 10 K/ps from 1,900 to 700 K, at no pressure. r²SCAN relaxed the cells to zero pressure, though a cube keeps a shear stress of about 1 GPa, and aged them: it put a vacancy (neutral, and +2) or a proton at each O, or a hydride beside each metal atom, relaxed, undid that and relaxed again, and kept any form that was over 0.04 eV lower with no O–O or metal–metal bond. A wider search can still find lower ones. A sputtered or ALD film isn't made so, and its structure may differ.", "known_errors": "At 34 sites r²SCAN's search was repeated with twice the effort and another seed. Of their 60 forms, 49 kept their energy within 0.05 eV. Seven came out lower, by up to 0.4 eV (about 30% of r²SCAN's gap), and four higher, by up to 0.75. Forms in five compositions were relaxed again in cells eight times as large, in r²SCAN at the lower cutoff and with no new search. Some bare vacancies then gave their electrons to the band, and fell by 0.4 to 1.5 eV (30% of r²SCAN's gap or more), so the small cell can hold forms that a film wouldn't. They were all three neutral ones whose filled level lay within 0.3 eV of the conduction edge, three of 13 from there to 0.7, and seven of nine at +1 within 0.6, but none of 13 deeper forms. With electrons kept at the defect, 39 levels moved by 0.05 eV (root mean square; 4% of that gap), and 81 formation energies by 0.06, but 20 others, in which more than five atoms move over 0.5 Å, by 0.18 (15%). At the same structures, 16 r²SCAN levels differed in VASP by 0.04 eV, and 40 formation energies by 0.07 (root mean squares; 3 and 5% of the gap). From each method's conduction edge, 29 levels lay on average 0.57 eV higher in r²SCAN than in the RPA with G₀W₀'s edge, and 0.40 higher in HSE06 (19 and 14% of G₀W₀'s gap). DD-PBE0's and HISS's differed from the RPA's by 2 and 5% of it (root mean squares), though their gaps are 17% wider. Those tests were made before the hydroxyl was searched at −1. With about twice the starts its energy stayed within 0.05 eV at 17 of 24 sites, fell at six, by up to 0.3 eV (about 25% of r²SCAN's gap), and rose at one, by 0.4. A site then also starts from the whole cell's other minima, which lowered about one in eight, by a median of 0.3 eV and up to 1.2. Others may be missed by as much. In cells eight times as large, 20 forms with two electrons trapped beside one H were relaxed again too. Five of the nine whose filled level lay over r²SCAN's conduction edge or within 0.3 eV of it gave them to the band, but none of 11 deeper ones. With their electrons kept, their levels moved by 0.05 eV (root mean square; 3% of r²SCAN's gap). With the hydroxyl, 13 r²SCAN levels differed in VASP by 0.02 eV (2% of the gap), and 11 lay on average 0.57 eV over the RPA's, HSE06's 0.36 over, DD-PBE0's 0.04 under and HISS's 0.06 over (19, 12, 1 and 2% of G₀W₀'s gap). The correction for images puts its whole charge at the H, which by a model of two point charges lowers its level by about 0.02 eV.", "lab_check": "We found no measured thermodynamic level or formation energy of this defect in an amorphous film, so those and their trends with composition are unchecked. r²SCAN and HSE06 make H a shallow donor in crystalline ZnO, In₂O₃ and β-Ga₂O₃, as H or muonium is observed to be, while DD-PBE0 and HISS put its (+1/−1) level 0.3 eV under β-Ga₂O₃'s conduction edge. In dense amorphous InGaZnO₄ each method makes the lowest H⁺ stabler than the lowest H⁻ up to the conduction edge, in all eight cells, and in HSE06 no neutral atom was stable at any of 58 sites, as measured carriers and muons imply. A hydroxyl beside two trapped electrons, which was searched after that check, is stabler than the cell's lowest H⁺ at the edge in one of them in DD-PBE0 and HISS, and in none in r²SCAN or HSE06. With no bar set, H⁻'s filled level there (at the 50 or so sites where it stood out from the valence band) was on average 27% shallower in HSE06 than a measured state that grows with H but may be OH's, and 3 to 6% deeper in HISS and DD-PBE0. Five of hydrogen's harmonic wavenumbers in crystalline ZnO and In₂O₃ were 5.3% from measured ones in r²SCAN (root mean square, with the stretches' anharmonicity taken out), which just misses our bar of 5%. HSE06's gap of amorphous InGaZnO₄ is 21% under measured ones, and DD-PBE0's and HISS's are 8 to 9% over.", "cell": {"atoms": "In28 Ga28 Zn14 O98", "side_Å": 12.9, "film's_density_g/cm³": 5.88}, "site": "cell 2, site 91, an O that was chosen at random, apart from its cell's others", "cell's_gap_eV": {"r²SCAN": 1.3, "HSE06": 2.39, "DD-PBE0": 3.36, "HISS": 3.34, "HSE06, relaxed": 2.47}, "calculated_static_permittivity_in_the_correction": 12.5, "charges": [{"charge": "+1", "starting_structures": "54, of which 10 went to another place or bonding", "hydrogen_is": "a hydroxyl", "hydrogen": [{"nearest_O_Å": 0.976, "next_O_Å": 2.23, "between_those_O_Å": 2.98, "nearest_O's_metals": "Ga at 1.96 Å (5 O), In at 2.37 Å (5 O), In at 2.40 Å (6 O)", "Bader_charge_e": 0.61}], "from_the_chosen_site_Å": 3.07, "film's_change": {"furthest_move": "O by 1.14 Å", "move_over_0.5_Å": "2 O, 1 Ga and 1 In", "bonds_broken": "1 In–O and 1 Ga–O", "bonds_made": "1 In–O and 2 Ga–O"}, "atoms_within_3.5_Å_xyz": "H 0.00 0.00 0.00; O -0.95 0.07 0.19; O 1.43 1.34 -1.07; Ga -1.19 2.01 0.40; O 0.04 -1.38 -1.96; O 0.70 -0.31 2.28; In -0.90 -1.83 1.66; In -1.71 -0.36 -2.01; In 1.81 -0.44 -2.36; O 2.86 -0.93 -0.62; O -0.03 2.54 1.82; O 0.46 -3.07 0.59; O -2.43 1.52 -1.50; Ga 1.16 1.43 2.70; Zn 3.04 1.48 0.07", "H's_wavenumbers_cm⁻¹": [3583, 1002, 754], "formation_energy_eV": {"r²SCAN": -0.65, "HSE06": -0.36, "DD-PBE0": 0.06, "HISS": 0.15, "HSE06, relaxed": -0.32}, "of_which_the_images'_correction_in_r²SCAN_eV": 0.11, "to_add_for_a_free_energy_eV": {"for its H, against 0.05 bar of H₂": {"100 °C": 0.45}}}, {"charge": "0", "searched_without": "any start from the hydroxyl beside trapped electrons, which with one electron may be a form too, and the lowest", "starting_structures": "2, of which 1 trapped their charge elsewhere in the film and 1 gave electrons to the conduction band", "no_form": "r²SCAN found none here, and the hybrids weren't tried."}, {"charge": "−1", "searched_as": "H⁻ on metal", "starting_structures": "45, of which 13 went to another place or bonding and 13 gave electrons to the conduction band", "hydrogen_is": "H on metal", "hydrogen": [{"nearest_O_Å": 2.415, "its_metals": "Zn at 1.61 Å (3 O), In at 2.11 Å (5 O)", "Bader_charge_e": -0.45}], "from_the_chosen_site_Å": 3.72, "film's_change": {"furthest_move": "O by 1.99 Å", "move_over_0.5_Å": "2 O, 2 Zn and 1 Ga", "bonds_broken": "2 In–O and 4 Zn–O", "bonds_made": "1 In–O, 2 Ga–O and 2 Zn–O"}, "atoms_within_3.5_Å_xyz": "H 0.00 0.00 0.00; Zn -1.38 0.77 0.28; In 0.21 -2.05 -0.46; O 1.40 -0.83 -1.78; O -0.82 0.94 2.33; Ga 2.35 0.58 -1.14; O -1.16 -2.09 1.21; In 1.33 1.29 2.15; O -1.28 2.63 -0.49; O 2.91 0.64 0.70; O -3.24 0.53 0.15; O -0.87 -2.08 -2.41; In -0.56 -1.26 3.01; O 1.48 -0.76 2.90; O 2.01 2.38 -1.32; O 2.31 -2.47 0.33", "H's_wavenumbers_cm⁻¹": [1612, 712, 589], "highest_filled_Kohn–Sham_level_with_over_8%_on_H,_where_near_or_over_the_valence_edge_eV": {"r²SCAN": -1.09, "HSE06": -2.06, "DD-PBE0": -3.01, "HISS": -2.91, "HSE06, relaxed": -2.06}, "formation_energy_eV": {"r²SCAN": 1.24, "HSE06": 1.13, "DD-PBE0": 0.71, "HISS": 0.73, "HSE06, relaxed": 1.09}, "of_which_the_images'_correction_in_r²SCAN_eV": 0.11, "a_lower_form_one_hop_away": {"hop": "H moves among the metals", "barrier_in_r²SCAN_eV": 0.47, "formation_energy_eV": {"r²SCAN": 1.0, "HSE06": 0.74, "DD-PBE0": 0.3, "HISS": 0.22, "HSE06, relaxed": 0.71}}, "to_add_for_a_free_energy_eV": {"for its H, against 0.05 bar of H₂": {"100 °C": 0.29}}}, {"charge": "−1", "searched_as": "a hydroxyl beside two trapped electrons", "starting_structures": "98, of which 11 went to another place or bonding, 48 gave electrons to the conduction band and 2 trapped their charge elsewhere in the film", "hydrogen_is": "a hydroxyl", "hydrogen": [{"nearest_O_Å": 0.989, "next_O_Å": 1.82, "between_those_O_Å": 2.73, "nearest_O's_metals": "Zn at 2.01 Å (4 O), In at 2.25 Å (5 O), In at 2.27 Å (6 O)", "Bader_charge_e": 0.63}], "trapped_electrons": {"of_the_highest_filled_level": "Ga with 3 O has 32% (and gains 0.88 e), In with 5 O has 9% (and gains 0.21 e)", "closest_of_those_metals": "Ga–In at 2.72 Å, against 3.33 in the perfect film"}, "from_the_chosen_site_Å": 3.0, "film's_change": {"furthest_move": "Ga by 2.27 Å", "move_over_0.5_Å": "1 Ga, 2 Zn and 2 O", "bonds_broken": "2 In–O, 3 Ga–O and 1 Zn–O", "bonds_made": "3 Ga–O and 3 Zn–O"}, "atoms_within_3.5_Å_xyz": "H 0.00 0.00 0.00; O -0.45 -0.54 0.70; O 0.85 1.51 -0.56; Zn -2.41 -0.14 0.94; In 0.40 0.36 2.60; In -0.52 -2.73 0.15; O -2.34 1.73 0.21; In -0.67 2.85 0.44; O 2.42 -0.31 1.71; O 0.62 2.35 2.01; Ga 1.52 -2.34 -1.60; In 2.44 2.00 0.87; O -1.93 -2.40 -1.49; O -1.79 0.18 2.96", "H's_wavenumbers_cm⁻¹": [3289, 1000, 954], "trapped_electrons'_Kohn–Sham_level_eV": {"r²SCAN": -0.36, "HSE06": -0.92, "DD-PBE0": -1.78, "HISS": -1.45, "HSE06, relaxed": -0.98}, "formation_energy_eV": {"r²SCAN": 0.39, "HSE06": 0.3, "DD-PBE0": -0.08, "HISS": 0.16, "HSE06, relaxed": 0.27}, "of_which_the_images'_correction_in_r²SCAN_eV": 0.1, "to_add_for_a_free_energy_eV": {"for its H, against 0.05 bar of H₂": {"100 °C": 0.44}}, "relaxed_at_+1,_in_r²SCAN_at_the_lower_cutoff": {"over_the_form_given_at_+1_eV": 0.81, "film's_furthest_atom_from_its_first_place_Å": 2.6}}], "level_(+1/−1)_from_the_conduction_edge_eV": {"r²SCAN": 0.52, "HSE06": 0.33, "DD-PBE0": -0.07, "HISS": 0.0, "HSE06, relaxed": 0.29}, "that_level_with_each_form_at_−1_eV": {"searched as H⁻ on metal": {"r²SCAN": 0.95, "HSE06": 0.74, "DD-PBE0": 0.32, "HISS": 0.29, "HSE06, relaxed": 0.7}, "searched as a hydroxyl beside two trapped electrons": {"r²SCAN": 0.52, "HSE06": 0.33, "DD-PBE0": -0.07, "HISS": 0.0, "HSE06, relaxed": 0.29}}, "that_level_with_the_lower_forms_one_hop_away_eV": {"r²SCAN": 0.52, "HSE06": 0.33, "DD-PBE0": -0.07, "HISS": 0.0, "HSE06, relaxed": 0.29}, "stable_charge_at_the_conduction_edge,_before_any_hop": {"r²SCAN": "+1", "HSE06": "+1", "DD-PBE0": "−1", "HISS": "+1", "HSE06, relaxed": "+1"}, "those_methods_agree_on_it": false, "notes": ["At charge +1, the film doesn't go back once the defect is undone, but in r²SCAN stays 0.08 eV over where it began.", "In the first form at −1, it settled outside the places or the bonding that were searched, and the values are for where it went.", "In the first form at −1, the film doesn't go back once the defect is undone, but in r²SCAN stays 0.70 eV over where it began.", "In the second form at −1, the film doesn't go back once the defect is undone, but in r²SCAN stays 1.77 eV over where it began."], "note_on_the_runs": "A run of rough relaxations has up to four, with the time of all and the steps of the longest.", "run_times": ["rough r²SCAN relaxations of a search, in our DFT code, 34 runs (168 to 169 atoms): 40 to 600 s each on 8 vCPUs (AMD EPYC).", "relaxations with a learned potential, and not DFT, 2 runs (169 atoms): 8 s each on one shared H100.", "r²SCAN relaxation and single point, in our DFT code, 7 runs (168 to 169 atoms): 152 to 644 s each on 8 vCPUs (AMD EPYC, Intel Xeon).", "single points in HSE06, DD-PBE0, HISS, with the search for lower states, in our DFT code, 3 runs (168 to 169 atoms): 38 to 53 s each on one H200.", "HSE06 relaxation and single point, in our DFT code, 3 runs (168 to 169 atoms): 22 to 29 s each on one H200.", "r²SCAN force constants by finite differences, in our DFT code, 3 runs (169 atoms): 225 to 1,292 s each on 8 vCPUs (AMD EPYC, Intel Xeon).", "the molecule H₂ in each method, in our DFT code (2 atoms): 50 s on one H200.", "rough r²SCAN relaxations of a search, in our DFT code, 27 runs (168 to 169 atoms): 127 to 2,670 s each on 4 vCPUs (AMD EPYC, Intel Xeon).", "single points in HSE06, DD-PBE0, HISS, with the search for lower states, in our DFT code (169 atoms): 50 s on one H100.", "HSE06 relaxation and single point, in our DFT code (169 atoms): 25 s on one H100.", "single points in r²SCAN, HSE06, DD-PBE0, HISS, with the search for lower states, in our DFT code (168 atoms): 144 s on one H200.", "single points in HSE06, with the search for lower states, in our DFT code (168 atoms): 38 s on one H200."]}